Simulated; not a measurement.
{"formula": "CoAs3", "space_group": "Im-3", "property": "the band gap in LAK, TASK, mTASK or HLE17, semilocal stand-ins for a hybrid", "method": {"name": "a meta-GGA made for gaps, starting from the crystal as relaxed in r²SCAN", "program": "VASP 6.6.1", "settings": {"functional": "HLE17"}, "run_in": "HLE17", "in_general": "Each meta-GGA is self-consistent on the ground state's structure and magnetic order, without spin–orbit coupling. In our tests against measured gaps, mean errors for s–p semiconductors and wide-gap insulators were: TASK +0.1 and −0.5 eV, mTASK +0.4 and +0.5, LAK −0.2 and −2.4, HLE17 −0.3 and −1.7, and r²SCAN −0.6 and −2.5. All were low for oxides with empty d shells, and TASK averaged −0.7 in oxides and fluorides. VASP gives the levels, and our own scripts find the band edges. Any check in GPAW calls Libxc through a wrapper of our own for LAK and HLE17, and makes some of its PAW files afresh.", "caveats": ["HLE17's authors scaled its exchange and correlation empirically, partly to match semiconductors' measured band gaps, and this crystal may have been among those used."]}, "values": {"band_gap_in_HLE17_in_eV": 0, "excess_of_the_least_direct_gap_over_the_band_gap_in_HLE17_in_eV": null}, "structure": {"cell": {"a": 8.201}, "sites": [["Co", "8c", 0.25, 0.25, 0.25], ["As", "24g", 0, 0.1507, 0.3418]], "relaxed_in": "r²SCAN", "starting_structure": "a measured one from the Crystallography Open Database"}, "notes_on_the_results": {"notes": ["Band gap in HLE17, by VASP, on the structure that r²SCAN gave: none, or under 0.05 eV, as the valence and conduction bands touch or nearly do. Both edges are at Γ. The bands cross or nearly do, for instance at Γ. It was run without spin, as the ground state has no moments, so a gap that needs moments, as a Mott insulator's does, would be missed.", "Band gap in r²SCAN itself, by our DFT code in the ground state: 0.18 eV, direct, at Γ."]}, "run_times": {"this_calculation": ["VASP, HLE17 ground state and band-edge search (16 atoms, 4×4×4 k-mesh): 26 min on 16 vCPUs (AMD EPYC)."]}}